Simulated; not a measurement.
{"formula": "Ti4Cu2N", "space_group": "Fd-3m", "property": "electric field gradients and quadrupole couplings", "method": {"name": "r²SCAN", "program": "dft", "known_error": "In our tests on 74 crystals, none a known magnet or with a U, 83 quadrupole couplings lay typically 10% from the measured ones, but small ones can be far off, and in four salts with nearly degenerate d orbitals Fe's Mössbauer splittings were mostly 1.6 to 3 times too large."}, "notes": ["The gradients are for atoms at rest. Vzz is the tensor's principal value of largest size. A coupling is the size of eQVzz/h, for the isotope's tabulated quadrupole moment Q (Stone, IAEA, INDC(NDS)-0833, 2021). A site's number counts its element's sites in the structure's order.", "The gradients are those of the magnetic state, whose order, uneven filling of the orbitals or slight distortion can give a site a gradient or an asymmetry that the structure's symmetry forbids. Where it makes a site's atoms differ, the largest is given. An NQR line leaves out the hyperfine field of that order, which would split it.", "The remaining notes are on the crystal's structure and ground state.", "r²SCAN can give a metal moments that are too large, or that the real one lacks, and can choose the wrong order."], "caution": "Some of these results are doubtful; see the notes after them.", "values": {"sites": {"Ti1": {"Vzz_1e21_V_per_m2": 0.3, "asymmetry": 0.0, "isotope": "49Ti", "quadrupole_coupling_size_MHz": 1.79, "highest_NQR_line_MHz": 0.384}, "Ti2": {"Vzz_1e21_V_per_m2": -4.02, "asymmetry": 0.23, "isotope": "49Ti", "quadrupole_coupling_size_MHz": 24.0, "highest_NQR_line_MHz": 5.12}, "Cu": {"Vzz_1e21_V_per_m2": -0.47, "asymmetry": 0.0, "Vzz_axis": "along ⟨111⟩", "isotope": "63Cu", "quadrupole_coupling_size_MHz": 2.51, "highest_NQR_line_MHz": 1.25}, "N": {"Vzz_1e21_V_per_m2": 0.3, "asymmetry": 0.0, "isotope": "14N", "quadrupole_coupling_size_MHz": 0.146, "highest_NQR_line_MHz": 0.11}}}, "structure": {"origin_choice": 2, "cell": {"a": 11.4}, "sites": [["Ti", "16c", 0, 0, 0], ["Ti", "48f", 0.4437, 0.125, 0.125], ["Cu", "32e", 0.2083, 0.2083, 0.2083], ["N", "16d", 0.5, 0.5, 0.5]], "relaxed_in": "r²SCAN", "starting_structure": "a calculated one from the Alexandria database"}, "ground_state": {"method": "r²SCAN", "program": "dft", "energy_above_hull_meV_per_atom": 0, "magnetic_order": "ferromagnetic"}, "notes_on_the_results": {"notes": ["Among the atoms of Cu, Vzz lies along 4 different directions.", "By Löwdin's projections, Cu's d orbitals hold 9.62 electrons, and dxy + dx²−y² − (dxz + dyz)/2 − dz² is −0.03, with z along the axis of Vzz. These counts move charge from anions to cations, so they compare only between sites with like neighbours, and to about 0.03 electron. A positive imbalance makes Vzz more positive, but uneven p orbitals, which aren't counted, often outweigh it.", "At Ti1, Ti2 and N, a coarser mesh of k-points may change the gradient by up to a quarter, or by 0.04 × 10²¹ V/m² where it is small."]}, "run_times": {"this_property": ["r²SCAN single point with electric field gradients, 2 runs (28 atoms, spin-polarised): 14 s (5×5×5 k-mesh) and 63 s (7×7×7 k-mesh) on 16 vCPUs.", "r²SCAN single point (28 atoms, 6×6×6 k-mesh, spin-polarised): 1.7 min on 16 vCPUs (Intel Xeon).", "Together these used 48 vCPU-minutes."]}}